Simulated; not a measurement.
{"formula": "Mo3Sb7", "space_group": "Im-3m", "property": "optical response and colour of a metal", "method": {"name": "r²SCAN", "program": "dft", "known_error": "In our tests on 21 metals, its reflectance near 633 nm missed the measured one by 4 percentage points in the median, but by 19 to 28 in copper, TiN and AuAl₂, and in an earlier test by 38 in VN."}, "notes": ["The spectrum is that of independent particles, without local fields or spin–orbit coupling. The free electrons' damping isn't calculated, but taken as 0.1 eV. The transitions between bands are smeared by 0.1 eV, and their lifetimes, which would smooth peaks and dips, are left out.", "A reflectance is a flat surface's at normal incidence, and the colour is that of its mirror reflection in daylight. They and ε are means over polarisations. The film is free-standing and has that mean ε, and the sunlight is AM1.5G. The sphere is far smaller than the wavelength, and a value for a range is a mean over photon energy.", "The lowest plasmon is taken as the first energy at which ε₁ rises through zero with an ε₂ under 2, or under 5 if that zero is sharp. The strongest peak of energy loss can lie far higher. Over 8 eV ε₁ often grazes zero, so the plasmon can be many eV wide, and another zero could have counted. Its energy hasn't been tested against measurement."], "values": {"unscreened_plasma_energy_of_free_electrons_eV": 2.32, "lowest_plasmon_eV": 18.17, "interband_onset_eV": null, "reflectance_percent": {"450 nm": 55, "550 nm": 53, "633 nm": 52, "650 nm": 50}, "permittivity_at_633_nm": {"ε1": 29, "ε2": 18}, "interband_ε2": {"0.5 eV": 22, "0.75 eV": 8.9, "1 eV": 6.3, "1.25 eV": 9.1, "1.5 eV": 7.4, "2 eV": 20, "3 eV": 27, "5 eV": 15}, "colour_CIELAB": {"L*": 78, "a*": 1, "b*": -2, "C*": 2}, "sunlight_absorbed_by_an_opaque_piece_percent": 52, "daylight_through_a_10_nm_film_percent": 15, "absorption_of_a_small_sphere_in_water_um2_per_um3": {"400 to 700 nm": 6.1, "700 to 1350 nm": 2.5}, "mean_interband_ε2_from_800_to_2500_nm": 9.1}, "structure": {"cell": {"a": 9.62}, "sites": [["Mo", "12e", 0.342, 0, 0], ["Sb", "12d", 0.25, 0, 0.5], ["Sb", "16f", 0.1607, 0.1607, 0.1607]], "relaxed_in": "r²SCAN", "starting_structure": "a calculated one from the Materials Project"}, "ground_state": {"method": "r²SCAN", "program": "dft", "energy_above_hull_meV_per_atom": 1, "magnetic_order": "none"}, "notes_on_the_results": {"notes": ["The DFT code found the electrons' ground state again for the spectrum, with its own PAW datasets, at the structure that an earlier build had relaxed. The spectrum's ε₁ includes, at each photon energy, the part from the empty bands above those that are summed, and from the atoms' cores where their datasets allow that.", "The mean ε₁ first rises through zero at 0.78 eV, but with an ε₂ of 9.6 that is too damped to count as a plasmon. The lowest zero that is sharp, or has little loss, is the plasmon at 18.17 eV.", "Up to 8 eV, the mean ε₂ of the transitions between bands has a local peak of 28 at 2.7 eV. It is already over 1 at 0.3 eV, the lowest energy that is looked at, so no onset is given. A clear window, in which it stays under 1 just above the plasmon, is looked for only where the plasmon lies under 5 eV.", "Between 0.5 and 5 eV, a small sphere of it in water absorbs with its most prominent peak at 0.76 eV, where its cross-section for each volume is 7.8 μm² per μm³ and ε is −1.3 + 10i. By 5 eV that cross-section has risen further, to 34. The sphere's plasmon needs ε₁ near −3.5 and a small ε₂."]}, "run_times": {"this_property": ["r²SCAN single point with independent-particle optics (20 atoms, 6×6×6 k-mesh, 157 empty bands, k·p interpolation between the k-points): 25 s on 16 vCPUs (Intel Xeon)."]}}